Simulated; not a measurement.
{"material": "amorphous Ga₀.₈La₀.₂O₀.₉₁N₀.₃₉ on GaN", "family": "amorphous insulators on GaN and silicon carbide", "design": {"channel": "GaN", "host": "Ga", "guest": "La", "share": 0.2, "nitrogen": 0.3}, "what": "one periodic stack of amorphous Ga₀.₈La₀.₂O₀.₉₁N₀.₃₉ and GaN(0001), with two interfaces", "formula": "Ga164La11H18N143O57", "method": "Quenched from the melt with the learned potential PET-MAD, and partly relaxed in r²SCAN with the channel's inner planes held. The barriers use this stack's line-up, HSE06 edges for the channel, and dielectric-dependent PBE0 edges for the vibrating glass. The channel is two mirrored halves, whose backs are capped with hydrogen and face each other across a gap.", "check_against_measurements": {"summary": "Barriers for holes were compared with 18 photoemission values from three groups, mostly of simple oxides on GaN. A change of insulator within one group's values was 0.63 eV off, against 1.03 eV for predicting no change, but among the metal oxides alone it was hardly better than predicting no change. Barriers for electrons failed the same check (1.6 eV off, no better than no change), and oxynitrides, the interface's own dipole and the other properties are unchecked.", "properties": {"barrier for holes": {"bar": "missed, with an error in a change of 0.63 eV, where 0.5 was allowed and predicting no change gives 1.03", "least_change_taken_as_resolved": "0.65 eV"}}, "failed": {"barrier for electrons": "an error in a change of 1.63 eV, against a bar of 0.50 and 1.60 for predicting no change"}}, "known_limit": "Against 12 measured cases on GaN and SiC, ten of this method's conduction edges were within about 0.8 eV, as often high as low. MgO's was about 3 eV too low, and that of an oxide of Al and Ti 1.5 eV too high. So a change in the barrier for electrons between insulators was no better than predicting none.", "caveats": ["By our own rule, a cell is partly crystallised if its cations' strongest Bragg peak is over half a perfect crystal's. Glassy ones have 0.15 to 0.4 of it, and some lie between.", "The hybrid's gaps of these glasses can miss those of real films by about 2 eV either way. Silica's is 9.9 eV against a measured 8.9 (Afanas'ev and Stesmans, 2000), and MgO's barriers on GaN are 2.3 eV for holes and 0.1 for electrons, against a measured 1.2 and 2.8 (Supardan and colleagues, 2019)."], "against_photoemission": "This very pair wasn't compared. In the check's Ga₂O₃ on GaN, the insulator's conduction edge over the channel's valence edge is 0.38 eV below one group's measured value, and the barrier for holes is within 0.1 eV of one group's measured value. Nitrogen moves the valence edge, and this design may miss by another amount.", "quench_ps": 13.8, "partly_crystallised": false, "strongest_bragg_peak_of_the_cations": 0.252, "barriers_ev": {"electrons": 1.354, "holes": -0.905}, "r2scan_gap_at_one_k_point_ev": 0.784, "largest_force_left_ev_angstrom": 0.081, "structure_from_learned_potential": {"lattice_angstrom": [[9.567, 5.524, 0.0], [-9.567, 5.524, 0.0], [0.0, 0.0, 48.155]], "sites_fractional": [["Ga", 0.0026, 0.4973, 0.5852], ["Ga", 0.1671, 0.8327, 0.5814], ["Ga", 0.9978, 0.0001, 0.5833], ["Ga", 0.1655, 0.3324, 0.583], ["Ga", 0.3335, 0.6705, 0.5807], ["Ga", 0.3342, 0.1693, 0.5809], ["Ga", 0.4996, 0.4997, 0.5806], ["Ga", 0.6663, 0.8379, 0.5829], ["Ga", 0.4954, 0.9999, 0.583], ["Ga", 0.6668, 0.3312, 0.5817], ["Ga", 0.8345, 0.6674, 0.5752], ["Ga", 0.8333, 0.1627, 0.5833], ["N", 0.1642, 0.6648, 0.5691], ["N", 0.331, 0.0006, 0.5687], ["N", 0.1659, 0.167, 0.5696], ["N", 0.3326, 0.5009, 0.5694], ["N", 0.5, 0.8359, 0.5689], ["N", 0.5029, 0.3355, 0.5685], ["N", 0.6669, 0.6692, 0.5698], ["N", 0.832, 0.9984, 0.5685], ["N", 0.6659, 0.1648, 0.5695], ["N", 0.8351, 0.4993, 0.57], ["N", 0.0014, 0.8341, 0.5688], ["N", 0.9991, 0.3317, 0.5697], ["Ga", 0.1658, 0.6658, 0.5286], ["Ga", 0.3338, 0.0002, 0.5283], ["Ga", 0.1663, 0.167, 0.5288], ["Ga", 0.3321, 0.4996, 0.5284], ["Ga", 0.5003, 0.8343, 0.5284], ["Ga", 0.5005, 0.3331, 0.528], ["Ga", 0.6653, 0.6676, 0.5278], ["Ga", 0.8333, 0.0004, 0.5286], ["Ga", 0.6668, 0.1656, 0.5289], ["Ga", 0.8341, 0.4979, 0.5282], ["Ga", 0.0022, 0.8358, 0.5277], ["Ga", 0.9997, 0.3329, 0.5291], ["N", 0.0, 0.5, 0.5154], ["N", 0.1667, 0.8333, 0.5154], ["N", 0.0, 0.0, 0.5154], ["N", 0.1667, 0.3333, 0.5154], ["N", 0.3333, 0.6667, 0.5154], ["N", 0.3333, 0.1667, 0.5154], ["N", 0.5, 0.5, 0.5154], ["N", 0.6667, 0.8333, 0.5154], ["N", 0.5, 0.0, 0.5154], ["N", 0.6667, 0.3333, 0.5154], ["N", 0.8333, 0.6667, 0.5154], ["N", 0.8333, 0.1667, 0.5154], ["Ga", 0.0, 0.5, 0.4748], ["Ga", 0.1667, 0.8333, 0.4748], ["Ga", 0.0, 0.0, 0.4748], ["Ga", 0.1667, 0.3333, 0.4748], ["Ga", 0.3333, 0.6667, 0.4748], ["Ga", 0.3333, 0.1667, 0.4748], ["Ga", 0.5, 0.5, 0.4748], ["Ga", 0.6667, 0.8333, 0.4748], ["Ga", 0.5, 0.0, 0.4748], ["Ga", 0.6667, 0.3333, 0.4748], ["Ga", 0.8333, 0.6667, 0.4748], ["Ga", 0.8333, 0.1667, 0.4748], ["N", 0.1667, 0.6667, 0.4615], ["N", 0.3333, 1.0, 0.4615], ["N", 0.1667, 0.1667, 0.4615], ["N", 0.3333, 0.5, 0.4615], ["N", 0.5, 0.8333, 0.4615], ["N", 0.5, 0.3333, 0.4615], ["N", 0.6667, 0.6667, 0.4615], ["N", 0.8333, 1.0, 0.4615], ["N", 0.6667, 0.1667, 0.4615], ["N", 0.8333, 0.5, 0.4615], ["N", 0.0, 0.8333, 0.4615], ["N", 1.0, 0.3333, 0.4615], ["Ga", 0.1667, 0.6667, 0.4209], ["Ga", 0.3333, 1.0, 0.4209], ["Ga", 0.1667, 0.1667, 0.4209], ["Ga", 0.3333, 0.5, 0.4209], ["Ga", 0.5, 0.8333, 0.4209], ["Ga", 0.5, 0.3333, 0.4209], ["Ga", 0.6667, 0.6667, 0.4209], ["Ga", 0.8333, 1.0, 0.4209], ["Ga", 0.6667, 0.1667, 0.4209], ["Ga", 0.8333, 0.5, 0.4209], ["Ga", 0.0, 0.8333, 0.4209], ["Ga", 1.0, 0.3333, 0.4209], ["N", 0.0, 0.5, 0.4076], ["N", 0.1667, 0.8333, 0.4076], ["N", 0.0, 0.0, 0.4076], ["N", 0.1667, 0.3333, 0.4076], ["N", 0.3333, 0.6667, 0.4076], ["N", 0.3333, 0.1667, 0.4076], ["N", 0.5, 0.5, 0.4076], ["N", 0.6667, 0.8333, 0.4076], ["N", 0.5, 0.0, 0.4076], ["N", 0.6667, 0.3333, 0.4076], ["N", 0.8333, 0.6667, 0.4076], ["N", 0.8333, 0.1667, 0.4076], ["Ga", 0.0, 0.5, 0.3669], ["Ga", 0.1667, 0.8333, 0.3669], ["Ga", 0.0, 0.0, 0.3669], ["Ga", 0.1667, 0.3333, 0.3669], ["Ga", 0.3333, 0.6667, 0.3669], ["Ga", 0.3333, 0.1667, 0.3669], ["Ga", 0.5, 0.5, 0.3669], ["Ga", 0.6667, 0.8333, 0.3669], ["Ga", 0.5, 0.0, 0.3669], ["Ga", 0.6667, 0.3333, 0.3669], ["Ga", 0.8333, 0.6667, 0.3669], ["Ga", 0.8333, 0.1667, 0.3669], ["N", 0.1667, 0.6667, 0.3536], ["N", 0.3333, 1.0, 0.3536], ["N", 0.1667, 0.1667, 0.3536], ["N", 0.3333, 0.5, 0.3536], ["N", 0.5, 0.8333, 0.3536], ["N", 0.5, 0.3333, 0.3536], ["N", 0.6667, 0.6667, 0.3536], ["N", 0.8333, 1.0, 0.3536], ["N", 0.6667, 0.1667, 0.3536], ["N", 0.8333, 0.5, 0.3536], ["N", 0.0, 0.8333, 0.3536], ["N", 1.0, 0.3333, 0.3536], ["H", 0.3333, 1.0, 0.3324], ["H", 0.1667, 0.1667, 0.3324], ["H", 0.3333, 0.5, 0.3324], ["H", 0.5, 0.8333, 0.3324], ["H", 0.6667, 0.6667, 0.3324], ["H", 0.6667, 0.1667, 0.3324], ["H", 0.8333, 0.5, 0.3324], ["H", 0.0, 0.8333, 0.3324], ["H", 1.0, 0.3333, 0.3324], ["Ga", 0.001, 0.4954, 0.0011], ["Ga", 0.1696, 0.8335, 0.0002], ["Ga", 0.0068, 0.996, 0.9959], ["Ga", 0.164, 0.3315, 0.9996], ["Ga", 0.3331, 0.667, 0.0014], ["Ga", 0.3358, 0.1701, 0.9999], ["Ga", 0.4973, 0.4988, 0.0013], ["Ga", 0.6714, 0.8355, 0.0028], ["Ga", 0.505, 0.0031, 0.0003], ["Ga", 0.6691, 0.3331, 0.0002], ["Ga", 0.8371, 0.6641, 0.0042], ["Ga", 0.8363, 0.1651, 0.9971], ["N", 0.1679, 0.6672, 0.0137], ["N", 0.3368, 0.0022, 0.013], ["N", 0.1669, 0.1652, 0.0125], ["N", 0.3312, 0.499, 0.0136], ["N", 0.5022, 0.8344, 0.0135], ["N", 0.5026, 0.3347, 0.0135], ["N", 0.6674, 0.6655, 0.0139], ["N", 0.8415, 0.0009, 0.0119], ["N", 0.6713, 0.1673, 0.013], ["N", 0.8337, 0.4961, 0.0146], ["N", 0.0037, 0.8337, 0.0134], ["N", 0.9989, 0.3282, 0.0138], ["Ga", 0.1665, 0.6669, 0.0542], ["Ga", 0.334, 0.0006, 0.0538], ["Ga", 0.1663, 0.1662, 0.0532], ["Ga", 0.3323, 0.4992, 0.0542], ["Ga", 0.5, 0.8338, 0.0543], ["Ga", 0.5003, 0.333, 0.0541], ["Ga", 0.6662, 0.6662, 0.0547], ["Ga", 0.8363, 0.0019, 0.0531], ["Ga", 0.6682, 0.1669, 0.0536], ["Ga", 0.8333, 0.4985, 0.0547], ["Ga", 0.0016, 0.8353, 0.0541], ["Ga", 0.9996, 0.332, 0.0538], ["N", 0.0, 0.5, 0.0672], ["N", 0.1667, 0.8333, 0.0672], ["N", 0.0, 0.0, 0.0672], ["N", 0.1667, 0.3333, 0.0672], ["N", 0.3333, 0.6667, 0.0672], ["N", 0.3333, 0.1667, 0.0672], ["N", 0.5, 0.5, 0.0672], ["N", 0.6667, 0.8333, 0.0672], ["N", 0.5, 0.0, 0.0672], ["N", 0.6667, 0.3333, 0.0672], ["N", 0.8333, 0.6667, 0.0672], ["N", 0.8333, 0.1667, 0.0672], ["Ga", 0.0, 0.5, 0.1079], ["Ga", 0.1667, 0.8333, 0.1079], ["Ga", 0.0, 0.0, 0.1079], ["Ga", 0.1667, 0.3333, 0.1079], ["Ga", 0.3333, 0.6667, 0.1079], ["Ga", 0.3333, 0.1667, 0.1079], ["Ga", 0.5, 0.5, 0.1079], ["Ga", 0.6667, 0.8333, 0.1079], ["Ga", 0.5, 0.0, 0.1079], ["Ga", 0.6667, 0.3333, 0.1079], ["Ga", 0.8333, 0.6667, 0.1079], ["Ga", 0.8333, 0.1667, 0.1079], ["N", 0.1667, 0.6667, 0.1212], ["N", 0.3333, 1.0, 0.1212], ["N", 0.1667, 0.1667, 0.1212], ["N", 0.3333, 0.5, 0.1212], ["N", 0.5, 0.8333, 0.1212], ["N", 0.5, 0.3333, 0.1212], ["N", 0.6667, 0.6667, 0.1212], ["N", 0.8333, 1.0, 0.1212], ["N", 0.6667, 0.1667, 0.1212], ["N", 0.8333, 0.5, 0.1212], ["N", 0.0, 0.8333, 0.1212], ["N", 1.0, 0.3333, 0.1212], ["Ga", 0.1667, 0.6667, 0.1618], ["Ga", 0.3333, 1.0, 0.1618], ["Ga", 0.1667, 0.1667, 0.1618], ["Ga", 0.3333, 0.5, 0.1618], ["Ga", 0.5, 0.8333, 0.1618], ["Ga", 0.5, 0.3333, 0.1618], ["Ga", 0.6667, 0.6667, 0.1618], ["Ga", 0.8333, 1.0, 0.1618], ["Ga", 0.6667, 0.1667, 0.1618], ["Ga", 0.8333, 0.5, 0.1618], ["Ga", 0.0, 0.8333, 0.1618], ["Ga", 1.0, 0.3333, 0.1618], ["N", 0.0, 0.5, 0.1751], ["N", 0.1667, 0.8333, 0.1751], ["N", 0.0, 0.0, 0.1751], ["N", 0.1667, 0.3333, 0.1751], ["N", 0.3333, 0.6667, 0.1751], ["N", 0.3333, 0.1667, 0.1751], ["N", 0.5, 0.5, 0.1751], ["N", 0.6667, 0.8333, 0.1751], ["N", 0.5, 0.0, 0.1751], ["N", 0.6667, 0.3333, 0.1751], ["N", 0.8333, 0.6667, 0.1751], ["N", 0.8333, 0.1667, 0.1751], ["Ga", 0.0, 0.5, 0.2157], ["Ga", 0.1667, 0.8333, 0.2157], ["Ga", 0.0, 0.0, 0.2157], ["Ga", 0.1667, 0.3333, 0.2157], ["Ga", 0.3333, 0.6667, 0.2157], ["Ga", 0.3333, 0.1667, 0.2157], ["Ga", 0.5, 0.5, 0.2157], ["Ga", 0.6667, 0.8333, 0.2157], ["Ga", 0.5, 0.0, 0.2157], ["Ga", 0.6667, 0.3333, 0.2157], ["Ga", 0.8333, 0.6667, 0.2157], ["Ga", 0.8333, 0.1667, 0.2157], ["N", 0.1667, 0.6667, 0.229], ["N", 0.3333, 1.0, 0.229], ["N", 0.1667, 0.1667, 0.229], ["N", 0.3333, 0.5, 0.229], ["N", 0.5, 0.8333, 0.229], ["N", 0.5, 0.3333, 0.229], ["N", 0.6667, 0.6667, 0.229], ["N", 0.8333, 1.0, 0.229], ["N", 0.6667, 0.1667, 0.229], ["N", 0.8333, 0.5, 0.229], ["N", 0.0, 0.8333, 0.229], ["N", 1.0, 0.3333, 0.229], ["H", 0.3333, 1.0, 0.2502], ["H", 0.1667, 0.1667, 0.2502], ["H", 0.3333, 0.5, 0.2502], ["H", 0.5, 0.8333, 0.2502], ["H", 0.6667, 0.6667, 0.2502], ["H", 0.6667, 0.1667, 0.2502], ["H", 0.8333, 0.5, 0.2502], ["H", 0.0, 0.8333, 0.2502], ["H", 1.0, 0.3333, 0.2502], ["N", 0.0135, 0.6852, 0.913], ["O", 0.4895, 0.7445, 0.7855], ["O", 0.8256, 0.0403, 0.882], ["O", 0.7772, 0.7469, 0.8638], ["Ga", 0.8716, 0.7076, 0.8911], ["O", 0.1488, 0.7268, 0.6746], ["Ga", 0.6638, 0.1572, 0.6348], ["N", 0.9832, 0.3527, 0.9032], ["O", 0.5159, 0.3853, 0.909], ["O", 0.9783, 0.9802, 0.6199], ["Ga", 0.8091, 0.1992, 0.8834], ["La", 0.0769, 0.2168, 0.8084], ["N", 0.497, 0.5036, 0.9606], ["N", 0.4843, 0.9994, 0.6233], ["Ga", 0.9643, 0.5122, 0.8902], ["Ga", 0.5095, 0.3384, 0.6354], ["Ga", 0.2319, 0.2045, 0.736], ["La", 0.4501, 0.5272, 0.7604], ["Ga", 0.087, 0.8848, 0.9302], ["N", 0.0134, 0.4942, 0.6241], ["O", 0.8406, 0.5246, 0.7643], ["O", 0.6507, 0.3209, 0.9608], ["Ga", 0.5551, 0.3399, 0.708], ["O", 0.223, 0.5691, 0.7536], ["N", 0.1641, 0.3378, 0.9591], ["Ga", 0.9128, 0.0814, 0.6958], ["O", 0.0249, 0.8398, 0.7812], ["Ga", 0.5108, 0.8359, 0.9484], ["O", 0.1871, 0.346, 0.8556], ["O", 0.7014, 0.2181, 0.7761], ["La", 0.847, 0.9753, 0.9255], ["N", 0.5102, 0.0018, 0.9593], ["Ga", 0.1206, 0.6643, 0.6399], ["O", 0.9944, 0.4014, 0.8046], ["O", 0.3538, 0.5277, 0.6704], ["O", 0.5178, 0.8086, 0.9112], ["O", 0.8308, 0.6554, 0.9651], ["La", 0.2254, 0.0837, 0.8678], ["O", 0.2672, 0.8784, 0.8573], ["N", 0.9982, 0.4891, 0.9627], ["O", 0.492, 0.3655, 0.6713], ["Ga", 0.6759, 0.1742, 0.9433], ["Ga", 0.8712, 0.7103, 0.7639], ["O", 0.5153, 0.3471, 0.7886], ["O", 0.7239, 0.4141, 0.821], ["Ga", 0.6176, 0.3174, 0.8897], ["N", 0.3734, 0.0139, 0.7815], ["N", 0.2573, 0.3761, 0.7226], ["O", 0.1791, 0.8323, 0.62], ["O", 0.3111, 0.2136, 0.8247], ["Ga", 0.5178, 0.361, 0.8304], ["La", 0.6147, 0.0599, 0.8133], ["Ga", 0.848, 0.9334, 0.8542], ["O", 0.6548, 0.3184, 0.6209], ["O", 0.1914, 0.7124, 0.8003], ["O", 0.2745, 0.9717, 0.9134], ["N", 0.833, 0.164, 0.957], ["Ga", 0.6826, 0.8231, 0.7956], ["Ga", 0.1058, 0.3953, 0.7343], ["N", 0.0257, 0.5706, 0.8541], ["O", 0.4874, 0.9489, 0.7286], ["O", 0.6562, 0.846, 0.6215], ["O", 0.3558, 0.1782, 0.6193], ["Ga", 0.6088, 0.9966, 0.6959], ["Ga", 0.5532, 0.8611, 0.7538], ["Ga", 0.8911, 0.421, 0.8327], ["Ga", 0.8068, 0.1523, 0.7548], ["Ga", 0.9913, 0.3367, 0.9447], ["O", 0.3351, 0.6654, 0.853], ["O", 0.9982, 0.908, 0.8983], ["Ga", 0.8305, 0.2832, 0.6938], ["O", 0.1617, 0.2011, 0.9069], ["N", 0.6603, 0.1868, 0.905], ["N", 0.837, 0.9135, 0.6753], ["O", 0.2464, 0.0384, 0.6677], ["O", 0.0195, 0.4835, 0.7163], ["Ga", 0.3463, 0.1631, 0.7906], ["O", 0.8015, 0.2319, 0.8455], ["O", 0.0243, 0.0358, 0.8407], ["N", 0.0306, 0.9954, 0.9558], ["O", 0.2666, 0.4618, 0.8014], ["N", 0.7401, 0.3797, 0.7049], ["Ga", 0.1548, 0.5373, 0.7886], ["Ga", 0.1767, 0.1791, 0.9452], ["Ga", 0.1528, 0.3542, 0.8926], ["N", 0.3433, 0.1782, 0.9592], ["O", 0.1774, 0.3521, 0.6225], ["O", 0.4871, 0.4855, 0.6194], ["Ga", 0.8745, 0.5219, 0.7255], ["O", 0.8976, 0.7032, 0.7248], ["Ga", 0.5027, 0.3432, 0.9459], ["N", 0.3905, 0.1877, 0.7244], ["La", 0.2375, 0.2757, 0.6777], ["N", 0.9867, 0.268, 0.6764], ["O", 0.7089, 0.9111, 0.8293], ["Ga", 0.3509, 0.0145, 0.9489], ["O", 0.1866, 0.8474, 0.9614], ["O", 0.306, 0.5185, 0.9086], ["O", 0.5057, 0.243, 0.8588], ["O", 0.4924, 0.5088, 0.8418], ["O", 0.5718, 0.5056, 0.7224], ["O", 0.2043, 0.1757, 0.7731], ["N", 0.7127, 0.9844, 0.7746], ["Ga", 0.6727, 0.6564, 0.9521], ["La", 0.2995, 0.7755, 0.8959], ["Ga", 0.3177, 0.0062, 0.6373], ["N", 0.5004, 0.828, 0.677], ["Ga", 0.1903, 0.7104, 0.8385], ["O", 0.9965, 0.2581, 0.7596], ["Ga", 0.4982, 0.845, 0.6391], ["O", 0.2139, 0.8542, 0.7353], ["O", 0.3549, 0.6732, 0.962], ["O", 0.6648, 0.8207, 0.963], ["Ga", 0.9932, 0.324, 0.6393], ["Ga", 0.1908, 0.8506, 0.7761], ["O", 0.6551, 0.1514, 0.6723], ["N", 0.8311, 0.1564, 0.6231], ["La", 0.2854, 0.698, 0.7087], ["O", 0.7842, 0.494, 0.8869], ["Ga", 0.8358, 0.9793, 0.6391], ["Ga", 0.3272, 0.5028, 0.9468], ["La", 0.5447, 0.6186, 0.8855], ["Ga", 0.3215, 0.5048, 0.8375], ["N", 0.7811, 0.1121, 0.7162], ["Ga", 0.701, 0.381, 0.7833], ["O", 0.3502, 0.6789, 0.6202], ["O", 0.0776, 0.0864, 0.7116], ["La", 0.0641, 0.8785, 0.6945], ["O", 0.514, 0.7191, 0.7285], ["O", 0.7101, 0.6921, 0.7784], ["Ga", 0.3424, 0.5168, 0.6335], ["La", 0.6041, 0.6703, 0.6893], ["Ga", 0.942, 0.5961, 0.9467], ["Ga", 0.3867, 0.0342, 0.7408], ["O", 0.7341, 0.7125, 0.9171]]}, "structure_after_r2scan": {"lattice_angstrom": [[9.567, 5.524, 0.0], [-9.567, 5.524, 0.0], [0.0, 0.0, 48.155]], "sites_fractional": [["Ga", 0.0018, 0.497, 0.5853], ["Ga", 0.1664, 0.8323, 0.5818], ["Ga", 0.9962, 0.9999, 0.5834], ["Ga", 0.1646, 0.3326, 0.5834], ["Ga", 0.3333, 0.6706, 0.5811], ["Ga", 0.3329, 0.1685, 0.5816], ["Ga", 0.498, 0.4991, 0.5811], ["Ga", 0.6653, 0.8381, 0.5831], ["Ga", 0.4945, 0.9998, 0.5835], ["Ga", 0.6652, 0.3312, 0.5823], ["Ga", 0.834, 0.668, 0.5761], ["Ga", 0.8314, 0.1624, 0.5837], ["N", 0.164, 0.6648, 0.5691], ["N", 0.3301, 0.0004, 0.5688], ["N", 0.1652, 0.1672, 0.5698], ["N", 0.3317, 0.5009, 0.5692], ["N", 0.4993, 0.8362, 0.5688], ["N", 0.5014, 0.3351, 0.5685], ["N", 0.6658, 0.6687, 0.5698], ["N", 0.8308, 0.9985, 0.5684], ["N", 0.6646, 0.1653, 0.5695], ["N", 0.8338, 0.4993, 0.5701], ["N", 0.001, 0.8341, 0.5688], ["N", 0.9982, 0.3312, 0.5697], ["Ga", 0.1659, 0.6659, 0.5289], ["Ga", 0.3337, 0.0002, 0.5287], ["Ga", 0.1663, 0.1671, 0.5292], ["Ga", 0.332, 0.4996, 0.5287], ["Ga", 0.5002, 0.8345, 0.5287], ["Ga", 0.5003, 0.3331, 0.5284], ["Ga", 0.6652, 0.6676, 0.5282], ["Ga", 0.8331, 0.0005, 0.5288], ["Ga", 0.6666, 0.1656, 0.5292], ["Ga", 0.8339, 0.498, 0.5286], ["Ga", 0.0021, 0.8356, 0.5281], ["Ga", 0.9996, 0.3327, 0.5294], ["N", 0.0, 0.5, 0.5154], ["N", 0.1667, 0.8333, 0.5154], ["N", 0.0, 0.0, 0.5154], ["N", 0.1667, 0.3333, 0.5154], ["N", 0.3333, 0.6667, 0.5154], ["N", 0.3333, 0.1667, 0.5154], ["N", 0.5, 0.5, 0.5154], ["N", 0.6667, 0.8333, 0.5154], ["N", 0.5, 0.0, 0.5154], ["N", 0.6667, 0.3333, 0.5154], ["N", 0.8333, 0.6667, 0.5154], ["N", 0.8333, 0.1667, 0.5154], ["Ga", 0.0, 0.5, 0.4748], ["Ga", 0.1667, 0.8333, 0.4748], ["Ga", 0.0, 0.0, 0.4748], ["Ga", 0.1667, 0.3333, 0.4748], ["Ga", 0.3333, 0.6667, 0.4748], ["Ga", 0.3333, 0.1667, 0.4748], ["Ga", 0.5, 0.5, 0.4748], ["Ga", 0.6667, 0.8333, 0.4748], ["Ga", 0.5, 0.0, 0.4748], ["Ga", 0.6667, 0.3333, 0.4748], ["Ga", 0.8333, 0.6667, 0.4748], ["Ga", 0.8333, 0.1667, 0.4748], ["N", 0.1667, 0.6667, 0.4615], ["N", 0.3333, 1.0, 0.4615], ["N", 0.1667, 0.1667, 0.4615], ["N", 0.3333, 0.5, 0.4615], ["N", 0.5, 0.8333, 0.4615], ["N", 0.5, 0.3333, 0.4615], ["N", 0.6667, 0.6667, 0.4615], ["N", 0.8333, 1.0, 0.4615], ["N", 0.6667, 0.1667, 0.4615], ["N", 0.8333, 0.5, 0.4615], ["N", 0.0, 0.8333, 0.4615], ["N", 1.0, 0.3333, 0.4615], ["Ga", 0.1667, 0.6667, 0.4209], ["Ga", 0.3333, 1.0, 0.4209], ["Ga", 0.1667, 0.1667, 0.4209], ["Ga", 0.3333, 0.5, 0.4209], ["Ga", 0.5, 0.8333, 0.4209], ["Ga", 0.5, 0.3333, 0.4209], ["Ga", 0.6667, 0.6667, 0.4209], ["Ga", 0.8333, 1.0, 0.4209], ["Ga", 0.6667, 0.1667, 0.4209], ["Ga", 0.8333, 0.5, 0.4209], ["Ga", 0.0, 0.8333, 0.4209], ["Ga", 1.0, 0.3333, 0.4209], ["N", 0.0, 0.5, 0.4076], ["N", 0.1667, 0.8333, 0.4076], ["N", 0.0, 0.0, 0.4076], ["N", 0.1667, 0.3333, 0.4076], ["N", 0.3333, 0.6667, 0.4076], ["N", 0.3333, 0.1667, 0.4076], ["N", 0.5, 0.5, 0.4076], ["N", 0.6667, 0.8333, 0.4076], ["N", 0.5, 0.0, 0.4076], ["N", 0.6667, 0.3333, 0.4076], ["N", 0.8333, 0.6667, 0.4076], ["N", 0.8333, 0.1667, 0.4076], ["Ga", 0.0, 0.5, 0.3669], ["Ga", 0.1667, 0.8333, 0.3669], ["Ga", 0.0, 0.0, 0.3669], ["Ga", 0.1667, 0.3333, 0.3669], ["Ga", 0.3333, 0.6667, 0.3669], ["Ga", 0.3333, 0.1667, 0.3669], ["Ga", 0.5, 0.5, 0.3669], ["Ga", 0.6667, 0.8333, 0.3669], ["Ga", 0.5, 0.0, 0.3669], ["Ga", 0.6667, 0.3333, 0.3669], ["Ga", 0.8333, 0.6667, 0.3669], ["Ga", 0.8333, 0.1667, 0.3669], ["N", 0.1667, 0.6667, 0.3536], ["N", 0.3333, 1.0, 0.3536], ["N", 0.1667, 0.1667, 0.3536], ["N", 0.3333, 0.5, 0.3536], ["N", 0.5, 0.8333, 0.3536], ["N", 0.5, 0.3333, 0.3536], ["N", 0.6667, 0.6667, 0.3536], ["N", 0.8333, 1.0, 0.3536], ["N", 0.6667, 0.1667, 0.3536], ["N", 0.8333, 0.5, 0.3536], ["N", 0.0, 0.8333, 0.3536], ["N", 1.0, 0.3333, 0.3536], ["H", 0.3333, 1.0, 0.3324], ["H", 0.1667, 0.1667, 0.3324], ["H", 0.3333, 0.5, 0.3324], ["H", 0.5, 0.8333, 0.3324], ["H", 0.6667, 0.6667, 0.3324], ["H", 0.6667, 0.1667, 0.3324], ["H", 0.8333, 0.5, 0.3324], ["H", 0.0, 0.8333, 0.3324], ["H", 1.0, 0.3333, 0.3324], ["Ga", 0.0001, 0.4959, 0.0009], ["Ga", 0.169, 0.8337, 0.0001], ["Ga", 0.0064, 0.9961, 0.9956], ["Ga", 0.1631, 0.3318, 0.9995], ["Ga", 0.3325, 0.6672, 0.0013], ["Ga", 0.335, 0.1706, 0.9997], ["Ga", 0.4966, 0.4996, 0.0013], ["Ga", 0.6707, 0.8363, 0.0025], ["Ga", 0.504, 0.0035, 0.0002], ["Ga", 0.6684, 0.3336, 0.0003], ["Ga", 0.8356, 0.6644, 0.004], ["Ga", 0.8357, 0.1658, 0.997], ["N", 0.1676, 0.6676, 0.0138], ["N", 0.3363, 0.003, 0.0131], ["N", 0.1663, 0.1656, 0.0126], ["N", 0.3306, 0.4994, 0.0138], ["N", 0.5017, 0.8351, 0.0136], ["N", 0.5021, 0.3354, 0.0137], ["N", 0.6667, 0.6665, 0.0141], ["N", 0.8409, 0.0013, 0.012], ["N", 0.6706, 0.1678, 0.0131], ["N", 0.833, 0.4968, 0.0146], ["N", 0.0029, 0.8336, 0.0134], ["N", 0.9985, 0.3289, 0.0139], ["Ga", 0.1665, 0.6669, 0.054], ["Ga", 0.3339, 0.0008, 0.0536], ["Ga", 0.1661, 0.1662, 0.0531], ["Ga", 0.3321, 0.4992, 0.0541], ["Ga", 0.4999, 0.8339, 0.0542], ["Ga", 0.5002, 0.3331, 0.054], ["Ga", 0.6662, 0.6664, 0.0546], ["Ga", 0.8364, 0.002, 0.0529], ["Ga", 0.6681, 0.167, 0.0535], ["Ga", 0.8331, 0.4986, 0.0546], ["Ga", 0.0015, 0.8353, 0.0538], ["Ga", 0.9995, 0.332, 0.0537], ["N", 0.0, 0.5, 0.0672], ["N", 0.1667, 0.8333, 0.0672], ["N", 0.0, 0.0, 0.0672], ["N", 0.1667, 0.3333, 0.0672], ["N", 0.3333, 0.6667, 0.0672], ["N", 0.3333, 0.1667, 0.0672], ["N", 0.5, 0.5, 0.0672], ["N", 0.6667, 0.8333, 0.0672], ["N", 0.5, 0.0, 0.0672], ["N", 0.6667, 0.3333, 0.0672], ["N", 0.8333, 0.6667, 0.0672], ["N", 0.8333, 0.1667, 0.0672], ["Ga", 0.0, 0.5, 0.1079], ["Ga", 0.1667, 0.8333, 0.1079], ["Ga", 0.0, 0.0, 0.1079], ["Ga", 0.1667, 0.3333, 0.1079], ["Ga", 0.3333, 0.6667, 0.1079], ["Ga", 0.3333, 0.1667, 0.1079], ["Ga", 0.5, 0.5, 0.1079], ["Ga", 0.6667, 0.8333, 0.1079], ["Ga", 0.5, 0.0, 0.1079], ["Ga", 0.6667, 0.3333, 0.1079], ["Ga", 0.8333, 0.6667, 0.1079], ["Ga", 0.8333, 0.1667, 0.1079], ["N", 0.1667, 0.6667, 0.1212], ["N", 0.3333, 1.0, 0.1212], ["N", 0.1667, 0.1667, 0.1212], ["N", 0.3333, 0.5, 0.1212], ["N", 0.5, 0.8333, 0.1212], ["N", 0.5, 0.3333, 0.1212], ["N", 0.6667, 0.6667, 0.1212], ["N", 0.8333, 1.0, 0.1212], ["N", 0.6667, 0.1667, 0.1212], ["N", 0.8333, 0.5, 0.1212], ["N", 0.0, 0.8333, 0.1212], ["N", 1.0, 0.3333, 0.1212], ["Ga", 0.1667, 0.6667, 0.1618], ["Ga", 0.3333, 1.0, 0.1618], ["Ga", 0.1667, 0.1667, 0.1618], ["Ga", 0.3333, 0.5, 0.1618], ["Ga", 0.5, 0.8333, 0.1618], ["Ga", 0.5, 0.3333, 0.1618], ["Ga", 0.6667, 0.6667, 0.1618], ["Ga", 0.8333, 1.0, 0.1618], ["Ga", 0.6667, 0.1667, 0.1618], ["Ga", 0.8333, 0.5, 0.1618], ["Ga", 0.0, 0.8333, 0.1618], ["Ga", 1.0, 0.3333, 0.1618], ["N", 0.0, 0.5, 0.1751], ["N", 0.1667, 0.8333, 0.1751], ["N", 0.0, 0.0, 0.1751], ["N", 0.1667, 0.3333, 0.1751], ["N", 0.3333, 0.6667, 0.1751], ["N", 0.3333, 0.1667, 0.1751], ["N", 0.5, 0.5, 0.1751], ["N", 0.6667, 0.8333, 0.1751], ["N", 0.5, 0.0, 0.1751], ["N", 0.6667, 0.3333, 0.1751], ["N", 0.8333, 0.6667, 0.1751], ["N", 0.8333, 0.1667, 0.1751], ["Ga", 0.0, 0.5, 0.2157], ["Ga", 0.1667, 0.8333, 0.2157], ["Ga", 0.0, 0.0, 0.2157], ["Ga", 0.1667, 0.3333, 0.2157], ["Ga", 0.3333, 0.6667, 0.2157], ["Ga", 0.3333, 0.1667, 0.2157], ["Ga", 0.5, 0.5, 0.2157], ["Ga", 0.6667, 0.8333, 0.2157], ["Ga", 0.5, 0.0, 0.2157], ["Ga", 0.6667, 0.3333, 0.2157], ["Ga", 0.8333, 0.6667, 0.2157], ["Ga", 0.8333, 0.1667, 0.2157], ["N", 0.1667, 0.6667, 0.229], ["N", 0.3333, 1.0, 0.229], ["N", 0.1667, 0.1667, 0.229], ["N", 0.3333, 0.5, 0.229], ["N", 0.5, 0.8333, 0.229], ["N", 0.5, 0.3333, 0.229], ["N", 0.6667, 0.6667, 0.229], ["N", 0.8333, 1.0, 0.229], ["N", 0.6667, 0.1667, 0.229], ["N", 0.8333, 0.5, 0.229], ["N", 0.0, 0.8333, 0.229], ["N", 1.0, 0.3333, 0.229], ["H", 0.3333, 1.0, 0.2502], ["H", 0.1667, 0.1667, 0.2502], ["H", 0.3333, 0.5, 0.2502], ["H", 0.5, 0.8333, 0.2502], ["H", 0.6667, 0.6667, 0.2502], ["H", 0.6667, 0.1667, 0.2502], ["H", 0.8333, 0.5, 0.2502], ["H", 0.0, 0.8333, 0.2502], ["H", 1.0, 0.3333, 0.2502], ["N", 0.0102, 0.6855, 0.9135], ["O", 0.4794, 0.7425, 0.7856], ["O", 0.8208, 0.0415, 0.8822], ["O", 0.7724, 0.7485, 0.8639], ["Ga", 0.8681, 0.7074, 0.8908], ["O", 0.1395, 0.7209, 0.6751], ["Ga", 0.6614, 0.1569, 0.6357], ["N", 0.981, 0.3554, 0.9033], ["O", 0.5143, 0.3899, 0.9095], ["O", 0.9722, 0.9757, 0.6198], ["Ga", 0.8058, 0.2018, 0.8834], ["La", 0.0683, 0.2189, 0.8084], ["N", 0.4948, 0.504, 0.961], ["N", 0.4828, 0.9986, 0.6235], ["Ga", 0.9604, 0.5131, 0.8902], ["Ga", 0.5048, 0.3361, 0.6362], ["Ga", 0.2248, 0.2051, 0.7365], ["La", 0.4438, 0.5268, 0.7609], ["Ga", 0.0847, 0.8825, 0.9297], ["N", 0.0091, 0.493, 0.6241], ["O", 0.8358, 0.5276, 0.7652], ["O", 0.6491, 0.3213, 0.9612], ["Ga", 0.5481, 0.3406, 0.7085], ["O", 0.212, 0.5707, 0.7532], ["N", 0.1624, 0.3377, 0.9593], ["Ga", 0.9082, 0.0818, 0.6959], ["O", 0.0201, 0.8418, 0.782], ["Ga", 0.508, 0.8365, 0.9482], ["O", 0.1799, 0.348, 0.8554], ["O", 0.6949, 0.2211, 0.7755], ["La", 0.8466, 0.9758, 0.9248], ["N", 0.5086, 0.0023, 0.9596], ["Ga", 0.1114, 0.6622, 0.6405], ["O", 0.99, 0.4056, 0.8049], ["O", 0.347, 0.5322, 0.6708], ["O", 0.5139, 0.8089, 0.9113], ["O", 0.8243, 0.652, 0.9652], ["La", 0.2163, 0.0808, 0.8669], ["O", 0.2574, 0.8786, 0.8575], ["N", 0.9961, 0.49, 0.9627], ["O", 0.4863, 0.3688, 0.6715], ["Ga", 0.6743, 0.1747, 0.9433], ["Ga", 0.8645, 0.7126, 0.7651], ["O", 0.5083, 0.3493, 0.7887], ["O", 0.7146, 0.4107, 0.8214], ["Ga", 0.6132, 0.3198, 0.8898], ["N", 0.3675, 0.0161, 0.7814], ["N", 0.2501, 0.3777, 0.7234], ["O", 0.1769, 0.8307, 0.6202], ["O", 0.3063, 0.2127, 0.8251], ["Ga", 0.5103, 0.36, 0.8305], ["La", 0.6077, 0.0669, 0.8132], ["Ga", 0.8383, 0.9332, 0.8536], ["O", 0.6513, 0.3185, 0.6212], ["O", 0.1867, 0.7154, 0.8005], ["O", 0.2717, 0.9729, 0.9136], ["N", 0.8317, 0.1651, 0.9572], ["Ga", 0.671, 0.8226, 0.7963], ["Ga", 0.0969, 0.3924, 0.7356], ["N", 0.0155, 0.5751, 0.8543], ["O", 0.4828, 0.9514, 0.7287], ["O", 0.6541, 0.8456, 0.6213], ["O", 0.3537, 0.1758, 0.6197], ["Ga", 0.6045, 0.0014, 0.6962], ["Ga", 0.5443, 0.8624, 0.7544], ["Ga", 0.885, 0.4239, 0.8326], ["Ga", 0.799, 0.1507, 0.7551], ["Ga", 0.9898, 0.3379, 0.9444], ["O", 0.3259, 0.6647, 0.8533], ["O", 0.9955, 0.9075, 0.8983], ["Ga", 0.8325, 0.2912, 0.6956], ["O", 0.1559, 0.2009, 0.907], ["N", 0.6577, 0.1901, 0.9052], ["N", 0.833, 0.912, 0.6757], ["O", 0.245, 0.0346, 0.6683], ["O", 0.9978, 0.4655, 0.717], ["Ga", 0.34, 0.165, 0.7903], ["O", 0.7986, 0.2356, 0.8459], ["O", 0.015, 0.0368, 0.8406], ["N", 0.0307, 0.9951, 0.9558], ["O", 0.2605, 0.4635, 0.8012], ["N", 0.7324, 0.3825, 0.7046], ["Ga", 0.15, 0.541, 0.7886], ["Ga", 0.1752, 0.1791, 0.9449], ["Ga", 0.1495, 0.3551, 0.8923], ["N", 0.3425, 0.1794, 0.9593], ["O", 0.1752, 0.3535, 0.6223], ["O", 0.4829, 0.4832, 0.6196], ["Ga", 0.8629, 0.5217, 0.7263], ["O", 0.8897, 0.7054, 0.7257], ["Ga", 0.5019, 0.3446, 0.946], ["N", 0.3831, 0.1895, 0.7249], ["La", 0.2325, 0.2794, 0.6788], ["N", 0.9847, 0.2684, 0.6765], ["O", 0.6944, 0.9089, 0.8303], ["Ga", 0.3493, 0.0154, 0.9488], ["O", 0.1867, 0.8494, 0.9618], ["O", 0.3035, 0.518, 0.9088], ["O", 0.4994, 0.2446, 0.8595], ["O", 0.4849, 0.5086, 0.8421], ["O", 0.5685, 0.5075, 0.7232], ["O", 0.1979, 0.1792, 0.7736], ["N", 0.704, 0.9849, 0.7755], ["Ga", 0.6687, 0.6568, 0.9515], ["La", 0.2964, 0.777, 0.8951], ["Ga", 0.3167, 0.0041, 0.6381], ["N", 0.4993, 0.8317, 0.6773], ["Ga", 0.1806, 0.7105, 0.8385], ["O", 0.9888, 0.2545, 0.7608], ["Ga", 0.4969, 0.8446, 0.6395], ["O", 0.2077, 0.8535, 0.7355], ["O", 0.3542, 0.6727, 0.9623], ["O", 0.6623, 0.8212, 0.9631], ["Ga", 0.9879, 0.3223, 0.6398], ["Ga", 0.1857, 0.8523, 0.7761], ["O", 0.6497, 0.1545, 0.6727], ["N", 0.8273, 0.1554, 0.6232], ["La", 0.2835, 0.6951, 0.7083], ["O", 0.7803, 0.4956, 0.888], ["Ga", 0.832, 0.9765, 0.6398], ["Ga", 0.3252, 0.5024, 0.9466], ["La", 0.5408, 0.6207, 0.8848], ["Ga", 0.3151, 0.5061, 0.8372], ["N", 0.7779, 0.1144, 0.7163], ["Ga", 0.6935, 0.3826, 0.7833], ["O", 0.3514, 0.6788, 0.62], ["O", 0.0709, 0.0868, 0.7122], ["La", 0.0623, 0.8789, 0.6964], ["O", 0.5096, 0.7213, 0.729], ["O", 0.703, 0.6933, 0.7795], ["Ga", 0.3397, 0.5165, 0.6341], ["La", 0.604, 0.6735, 0.6906], ["Ga", 0.9357, 0.5936, 0.9465], ["Ga", 0.381, 0.0353, 0.7407], ["O", 0.731, 0.7144, 0.917]]}, "definitions": "The barrier for holes is the channel's valence edge less the insulator's, and that for electrons is the insulator's conduction edge less the channel's. By our own rule, the glass's valence edge passes over one filled level for every 20 anions, which in oxides usually puts it 0.2 to 0.7 eV under the highest, and with nitrogen can put it further. Its conduction edge passes over up to as many empty levels that are spread over fewer than ten atoms.", "run_times": ["r²SCAN and HSE06 on the channel's crystal (4 atoms): 11 s on 16 vCPUs (Intel Xeon).", "melt, quench and vibrations of the glass with PET-MAD, 6 runs (115 atoms): 2,557 to 3,181 s each on 4 vCPUs (AMD EPYC).", "r²SCAN relaxation of the glass in the DFT code, 6 runs (115 atoms): 214 to 681 s each on 16 vCPUs (Intel Xeon).", "levels of the glass in the DFT code, once with HSE06 and twice with dielectric-dependent PBE0, 6 runs (115 atoms): 589 to 1,550 s each on 16 vCPUs (Intel Xeon).", "melt and quench of the insulator on the channel with PET-MAD, 10 runs (303 atoms): 1,294 to 3,641 s each on 16 vCPUs (AMD EPYC).", "r²SCAN relaxation of the stack in the DFT code, 10 runs (393 atoms): 434 to 1,323 s each on 16 vCPUs (Intel Xeon)."]}